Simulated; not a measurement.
{"material": "amorphous Al₀.₆Si₀.₄O₁.₇ on Si", "family": "amorphous insulators on silicon, germanium and other cubic channels", "design": {"channel": "Si", "host": "Al", "guest": "Si", "share": 0.4, "nitrogen": 0}, "what": "one periodic stack of amorphous Al₀.₆Si₀.₄O₁.₇ and Si(001), with two interfaces", "formula": "Al30O101Si108", "method": "A stack is periodic, with two abrupt interfaces on Si(001), and has no native oxide, interlayer, hydrogen or fixed charge. The insulator has just enough extra anions to take the electrons of the faces' cut bonds. The insulator was melted and quenched between the faces by the learned potential PET-MAD, with every mass set to 25 u, under restraints that keep the channel whole, its back bonds free of anions, the anions apart and the film unpolarised. Then r²SCAN relaxed it for up to about eight steps at one k-point, with the channel's inner planes held, and lined up the two sides by the potentials at their atoms. The insulator's edges are medians over 6 cells of the glass alone, which PET-MAD quenched and r²SCAN relaxed. They are from PBE0 with 1/ε∞ of exact exchange, in one snapshot of PET-MAD's zero-point and 300 K vibrations. The channel's edges are HSE06's at r²SCAN's lattice, with the valence edge raised as spin–orbit coupling raises r²SCAN's. The code is our DFT code, but for the channel's lattice and spin–orbit shift and the glass's ε∞, which are VASP's.", "check_against_measurements": {"summary": "This method failed its check, against internal photoemission from one group on 12 channels and photoemission from seven groups on silicon. Between channels, a change in the insulator's conduction edge over the channel's valence edge was 0.68 eV off (root mean square), where 0.5 was allowed and predicting no change gives 0.70. A change of insulator was 0.69 eV off for electrons, against 0.64, and 0.87 for holes, against 0.92. Without silica, both were about twice as far off as predicting no change. Against internal photoemission, the conduction edges of insulators other than silica lay 0.5 eV too low on silicon, on average, and 0.5 eV too high on germanium. Barriers for holes were 0.7 eV too high on average, and Al₂O₃'s and HfO₂'s on silicon 0.9 to 2.3 eV too high. Nine of the alloy channels weren't compared, SiGe among them. The channel's gap, which the barrier for electrons subtracts, is unchecked, as are the density, the permittivity and the bonds.", "properties": {}}, "caveats": ["The potential feels no long-range field, and it sets where the ions near the interface end up, and so the interface's dipole. Melting eight pairs again in r²SCAN moved their mean barriers by up to 0.7 eV, and the standard errors leave that out.", "A stack has a gap if r²SCAN gives it over 0.3 eV at its one k-point. The others are averaged in, and the mean is unsound if they are the majority.", "By our own rule, a cell is partly crystallised if its cations' strongest Bragg peak is over half a perfect crystal's. Glassy ones have 0.15 to 0.4 of it, and some lie between.", "The hybrid's gaps of these glasses can miss those of real films by about 2 eV either way. Silica's is 9.9 eV against a measured 8.9 (Afanas'ev and Stesmans, 2000)."], "why_null": "On silicon, melts by this potential put the conduction edges of Al₂O₃, AlN and ZrO₂ 0.9 to 1.7 eV below those from internal photoemission, so such melts' barriers are left null where the cations are mostly Al or mostly Zr.", "against_photoemission": "This very pair wasn't compared. In the check's Al₂O₃ on Si, the insulator's conduction edge over the channel's valence edge is 1.37 eV below the median of 4 series of measurements (whose values span 0.6 eV), and the barrier for holes is 1.87 eV above the median of 6 series of measurements (whose values span 1.0 eV). This design may miss by another amount.", "this_stack": {"electron_barrier_ev": null, "hole_barrier_ev": null, "r2scan_gap_at_one_k_point_ev": 0.698}, "mean_of_all_stacks": {"electron_barrier_ev": null, "hole_barrier_ev": null, "percent_with_a_gap": 90.0}, "partly_crystallised": false, "strongest_bragg_peak_of_the_cations": 0.252, "mean_atom_of_the_channel_faces": {"bonds_to_insulator_anions": 2.0, "bonds_to_insulator_cations": 0.0, "bonds_along_the_face": 0.0, "share_with_under_four_bonds": 0.0}, "largest_force_left_ev_angstrom": 0.107, "quench_ps": 13.8, "structure_from_learned_potential": {"lattice_angstrom": [[10.88, 0.0, 0.0], [0.0, 10.88, 0.0], [0.0, 0.0, 32.457]], "sites_fractional": [["Si", 0.9958, 0.0081, 0.4119], ["Si", 0.2953, 0.2954, 0.4203], ["Si", 0.9764, 0.4885, 0.4283], ["Si", 0.2887, 0.7709, 0.4237], ["Si", 0.4915, 0.9806, 0.4176], ["Si", 0.7771, 0.2697, 0.425], ["Si", 0.4995, 0.4984, 0.41], ["Si", 0.7013, 0.702, 0.4208], ["Si", 0.1281, 0.3869, 0.3831], ["Si", 0.3821, 0.1317, 0.3793], ["Si", 0.137, 0.8756, 0.3805], ["Si", 0.3727, 0.6312, 0.3746], ["Si", 0.6343, 0.3674, 0.3774], ["Si", 0.8704, 0.1348, 0.3749], ["Si", 0.6241, 0.864, 0.3768], ["Si", 0.8702, 0.6209, 0.3813], ["Si", 0.0058, 0.2587, 0.3369], ["Si", 0.2543, 0.0043, 0.3367], ["Si", 0.001, 0.7501, 0.3389], ["Si", 0.2454, 0.5026, 0.3358], ["Si", 0.5047, 0.2489, 0.3352], ["Si", 0.7476, 0.9986, 0.336], ["Si", 0.4997, 0.7507, 0.3331], ["Si", 0.7536, 0.4991, 0.3357], ["Si", 0.125, 0.125, 0.2933], ["Si", 0.375, 0.375, 0.2933], ["Si", 0.125, 0.625, 0.2933], ["Si", 0.375, 0.875, 0.2933], ["Si", 0.625, 0.125, 0.2933], ["Si", 0.875, 0.375, 0.2933], ["Si", 0.625, 0.625, 0.2933], ["Si", 0.875, 0.875, 0.2933], ["Si", 0.0, 0.0, 0.2514], ["Si", 0.25, 0.25, 0.2514], ["Si", 0.0, 0.5, 0.2514], ["Si", 0.25, 0.75, 0.2514], ["Si", 0.5, 0.0, 0.2514], ["Si", 0.75, 0.25, 0.2514], ["Si", 0.5, 0.5, 0.2514], ["Si", 0.75, 0.75, 0.2514], ["Si", 0.125, 0.375, 0.2095], ["Si", 0.375, 0.125, 0.2095], ["Si", 0.125, 0.875, 0.2095], ["Si", 0.375, 0.625, 0.2095], ["Si", 0.625, 0.375, 0.2095], ["Si", 0.875, 0.125, 0.2095], ["Si", 0.625, 0.875, 0.2095], ["Si", 0.875, 0.625, 0.2095], ["Si", 0.0, 0.25, 0.1676], ["Si", 0.25, 0.0, 0.1676], ["Si", 0.0, 0.75, 0.1676], ["Si", 0.25, 0.5, 0.1676], ["Si", 0.5, 0.25, 0.1676], ["Si", 0.75, 0.0, 0.1676], ["Si", 0.5, 0.75, 0.1676], ["Si", 0.75, 0.5, 0.1676], ["Si", 0.125, 0.125, 0.1257], ["Si", 0.375, 0.375, 0.1257], ["Si", 0.125, 0.625, 0.1257], ["Si", 0.375, 0.875, 0.1257], ["Si", 0.625, 0.125, 0.1257], ["Si", 0.875, 0.375, 0.1257], ["Si", 0.625, 0.625, 0.1257], ["Si", 0.875, 0.875, 0.1257], ["Si", 0.001, 0.9991, 0.082], ["Si", 0.2513, 0.2475, 0.0817], ["Si", 0.0022, 0.4971, 0.0836], ["Si", 0.2521, 0.7487, 0.0846], ["Si", 0.497, 0.0076, 0.0847], ["Si", 0.7466, 0.2535, 0.0836], ["Si", 0.5035, 0.4974, 0.0823], ["Si", 0.7535, 0.7497, 0.083], ["Si", 0.1261, 0.3722, 0.0397], ["Si", 0.3772, 0.1249, 0.0382], ["Si", 0.1317, 0.8715, 0.0413], ["Si", 0.3808, 0.6275, 0.0423], ["Si", 0.6269, 0.3754, 0.0376], ["Si", 0.8717, 0.1297, 0.0422], ["Si", 0.6305, 0.8891, 0.0457], ["Si", 0.8827, 0.6247, 0.0412], ["Si", 0.9776, 0.2665, 0.9985], ["Si", 0.2788, 0.968, 0.9984], ["Si", 0.0303, 0.726, 0.999], ["Si", 0.2363, 0.5206, 0.0017], ["Si", 0.5178, 0.2324, 0.9943], ["Si", 0.7281, 0.0274, 0.9991], ["Si", 0.4954, 0.7788, 0.0061], ["Si", 0.7809, 0.4816, 0.9986], ["Al", 0.385, 0.543, 0.5862], ["Al", 0.9113, 0.7417, 0.6011], ["O", 0.2416, 0.8051, 0.6202], ["Al", 0.5513, 0.6312, 0.8043], ["O", 0.8659, 0.4985, 0.6851], ["O", 0.7574, 0.4738, 0.5197], ["O", 0.0142, 0.1179, 0.5797], ["O", 0.2788, 0.8655, 0.7464], ["Al", 0.2339, 0.1079, 0.6593], ["Al", 0.7274, 0.3169, 0.5208], ["Si", 0.2315, 0.2003, 0.7474], ["O", 0.6031, 0.7409, 0.9735], ["O", 0.4925, 0.1728, 0.6008], ["O", 0.2073, 0.0693, 0.8724], ["O", 0.0559, 0.7331, 0.7931], ["O", 0.1897, 0.0314, 0.5014], ["O", 0.3985, 0.1025, 0.531], ["O", 0.4004, 0.401, 0.4327], ["Al", 0.8761, 0.0021, 0.7915], ["Si", 0.7691, 0.5593, 0.5585], ["Si", 0.753, 0.4668, 0.8114], ["O", 0.3613, 0.9981, 0.6638], ["Si", 0.4204, 0.2718, 0.6288], ["Si", 0.0507, 0.8269, 0.8315], ["O", 0.7118, 0.3275, 0.6559], ["O", 0.7335, 0.2226, 0.4727], ["Si", 0.5239, 0.1617, 0.5509], ["Al", 0.3125, 0.5143, 0.8502], ["O", 0.1482, 0.6872, 0.5393], ["Si", 0.3329, 0.3473, 0.931], ["Al", 0.6934, 0.926, 0.6468], ["Al", 0.0006, 0.6428, 0.6924], ["O", 0.1583, 0.4333, 0.6789], ["Si", 0.8591, 0.8584, 0.4717], ["Al", 0.4937, 0.7359, 0.8726], ["O", 0.177, 0.5095, 0.8244], ["O", 0.5721, 0.2933, 0.5349], ["O", 0.8457, 0.2676, 0.5528], ["Al", 0.9496, 0.0509, 0.6209], ["O", 0.1493, 0.1571, 0.7056], ["O", 0.7905, 0.4547, 0.7619], ["Si", 0.8465, 0.2158, 0.8501], ["Al", 0.166, 0.6606, 0.6318], ["O", 0.7373, 0.5469, 0.9556], ["O", 0.4134, 0.6338, 0.8356], ["Al", 0.4847, 0.5934, 0.6711], ["Al", 0.2987, 0.9336, 0.8613], ["O", 0.2633, 0.2464, 0.6285], ["O", 0.7659, 0.7502, 0.9097], ["O", 0.2397, 0.9996, 0.579], ["O", 0.7967, 0.3479, 0.8357], ["O", 0.8785, 0.3752, 0.4364], ["O", 0.5538, 0.8584, 0.6293], ["O", 0.4592, 0.2872, 0.9519], ["Al", 0.0129, 0.659, 0.5111], ["O", 0.4274, 0.7498, 0.691], ["O", 0.8016, 0.9852, 0.9565], ["O", 0.0229, 0.9713, 0.8135], ["Al", 0.1135, 0.5879, 0.7845], ["O", 0.2332, 0.5324, 0.6091], ["O", 0.3648, 0.978, 0.8124], ["O", 0.9766, 0.7739, 0.9564], ["O", 0.7089, 0.8609, 0.7014], ["O", 0.374, 0.6102, 0.5386], ["O", 0.3011, 0.4629, 0.9618], ["Si", 0.8412, 0.872, 0.7284], ["Al", 0.7801, 0.719, 0.8539], ["O", 0.5477, 0.6868, 0.7546], ["Si", 0.1322, 0.1577, 0.4828], ["O", 0.6424, 0.5766, 0.6583], ["O", 0.0033, 0.1841, 0.956], ["O", 0.0649, 0.2466, 0.5155], ["O", 0.5957, 0.5972, 0.4333], ["O", 0.823, 0.5855, 0.8298], ["Al", 0.1027, 0.1109, 0.8338], ["O", 0.6311, 0.0665, 0.5412], ["O", 0.9052, 0.0188, 0.7336], ["O", 0.7503, 0.7554, 0.4649], ["O", 0.2252, 0.2493, 0.9307], ["O", 0.9767, 0.8006, 0.4926], ["O", 0.9521, 0.2989, 0.7323], ["Si", 0.9026, 0.4363, 0.7319], ["O", 0.3891, 0.8692, 0.9875], ["O", 0.8949, 0.6507, 0.5547], ["O", 0.159, 0.1623, 0.7866], ["O", 0.5577, 0.629, 0.9059], ["O", 0.7993, 0.4972, 0.6045], ["O", 0.7872, 0.0325, 0.6208], ["Al", 0.1443, 0.1106, 0.9242], ["O", 0.6472, 0.6397, 0.5664], ["O", 0.1337, 0.6216, 0.9876], ["O", 0.4515, 0.6573, 0.6209], ["O", 0.6253, 0.7449, 0.8368], ["Al", 0.5658, 0.8138, 0.7261], ["O", 0.0056, 0.8768, 0.5969], ["O", 0.7952, 0.1832, 0.8952], ["O", 0.355, 0.4118, 0.8866], ["O", 0.9958, 0.2124, 0.8517], ["Si", 0.6654, 0.664, 0.9367], ["O", 0.3527, 0.1091, 0.7413], ["Si", 0.1472, 0.9192, 0.6055], ["O", 0.166, 0.6912, 0.6859], ["O", 0.0413, 0.106, 0.4474], ["O", 0.2142, 0.0068, 0.9567], ["Al", 0.7471, 0.1711, 0.6517], ["O", 0.8013, 0.117, 0.8149], ["O", 0.0106, 0.5423, 0.7404], ["Al", 0.909, 0.8555, 0.9179], ["Al", 0.6209, 0.7098, 0.6125], ["Al", 0.3971, 0.8424, 0.6429], ["Al", 0.1654, 0.387, 0.6253], ["O", 0.8057, 0.8628, 0.7763], ["Al", 0.6835, 0.0644, 0.4907], ["Si", 0.262, 0.4595, 0.7144], ["O", 0.7687, 0.7856, 0.6225], ["O", 0.9311, 0.7796, 0.7064], ["Si", 0.2983, 0.9943, 0.5321], ["O", 0.5023, 0.9583, 0.7377], ["O", 0.9127, 0.1602, 0.6628], ["Si", 0.7527, 0.4684, 0.6504], ["O", 0.8109, 0.9759, 0.4952], ["O", 0.607, 0.4852, 0.8098], ["O", 0.242, 0.2392, 0.4631], ["O", 0.8802, 0.3751, 0.9848], ["O", 0.2646, 0.7026, 0.4681], ["O", 0.0045, 0.653, 0.6351], ["Al", 0.2816, 0.7258, 0.7223], ["O", 0.4393, 0.4082, 0.611], ["O", 0.1765, 0.8283, 0.8556], ["Si", 0.3688, 0.9695, 0.7647], ["O", 0.6328, 0.0721, 0.6743], ["O", 0.2705, 0.3416, 0.7445], ["O", 0.9245, 0.8042, 0.8603], ["O", 0.1108, 0.0094, 0.6447], ["O", 0.5702, 0.0338, 0.4551], ["O", 0.3867, 0.8816, 0.4335], ["O", 0.0501, 0.3529, 0.5913], ["O", 0.9892, 0.9981, 0.9084], ["O", 0.8966, 0.902, 0.4252], ["Si", 0.9908, 0.2509, 0.5595], ["Al", 0.8837, 0.1027, 0.929], ["Si", 0.2824, 0.7106, 0.5183], ["O", 0.6238, 0.1281, 0.9837], ["Al", 0.4803, 0.0836, 0.695], ["O", 0.4165, 0.8632, 0.8866], ["O", 0.0126, 0.5478, 0.4723], ["O", 0.3918, 0.4918, 0.694], ["Al", 0.9789, 0.1563, 0.7114], ["O", 0.4405, 0.2315, 0.6764], ["O", 0.2465, 0.5813, 0.7473], ["O", 0.3363, 0.8508, 0.5275]]}, "structure_after_r2scan": {"lattice_angstrom": [[10.88, 0.0, 0.0], [0.0, 10.88, 0.0], [0.0, 0.0, 32.457]], "sites_fractional": [["Si", 0.9944, 0.0069, 0.4109], ["Si", 0.2944, 0.296, 0.4198], ["Si", 0.976, 0.486, 0.4269], ["Si", 0.2859, 0.7731, 0.4207], ["Si", 0.4889, 0.9798, 0.4168], ["Si", 0.777, 0.2698, 0.4232], ["Si", 0.4978, 0.4986, 0.41], ["Si", 0.6993, 0.7004, 0.4204], ["Si", 0.1281, 0.3864, 0.3829], ["Si", 0.3812, 0.1325, 0.3794], ["Si", 0.135, 0.8761, 0.3793], ["Si", 0.3721, 0.6306, 0.374], ["Si", 0.6329, 0.3679, 0.3775], ["Si", 0.869, 0.133, 0.3742], ["Si", 0.6228, 0.8633, 0.3772], ["Si", 0.868, 0.6193, 0.3814], ["Si", 0.0055, 0.2581, 0.3365], ["Si", 0.2544, 0.0046, 0.3363], ["Si", 0.9993, 0.7489, 0.3384], ["Si", 0.2452, 0.5018, 0.3352], ["Si", 0.5043, 0.2487, 0.3351], ["Si", 0.7461, 0.9968, 0.3356], ["Si", 0.4997, 0.7504, 0.3329], ["Si", 0.7527, 0.4981, 0.3354], ["Si", 0.125, 0.125, 0.2933], ["Si", 0.375, 0.375, 0.2933], ["Si", 0.125, 0.625, 0.2933], ["Si", 0.375, 0.875, 0.2933], ["Si", 0.625, 0.125, 0.2933], ["Si", 0.875, 0.375, 0.2933], ["Si", 0.625, 0.625, 0.2933], ["Si", 0.875, 0.875, 0.2933], ["Si", 0.0, 0.0, 0.2514], ["Si", 0.25, 0.25, 0.2514], ["Si", 0.0, 0.5, 0.2514], ["Si", 0.25, 0.75, 0.2514], ["Si", 0.5, 0.0, 0.2514], ["Si", 0.75, 0.25, 0.2514], ["Si", 0.5, 0.5, 0.2514], ["Si", 0.75, 0.75, 0.2514], ["Si", 0.125, 0.375, 0.2095], ["Si", 0.375, 0.125, 0.2095], ["Si", 0.125, 0.875, 0.2095], ["Si", 0.375, 0.625, 0.2095], ["Si", 0.625, 0.375, 0.2095], ["Si", 0.875, 0.125, 0.2095], ["Si", 0.625, 0.875, 0.2095], ["Si", 0.875, 0.625, 0.2095], ["Si", 0.0, 0.25, 0.1676], ["Si", 0.25, 0.0, 0.1676], ["Si", 0.0, 0.75, 0.1676], ["Si", 0.25, 0.5, 0.1676], ["Si", 0.5, 0.25, 0.1676], ["Si", 0.75, 0.0, 0.1676], ["Si", 0.5, 0.75, 0.1676], ["Si", 0.75, 0.5, 0.1676], ["Si", 0.125, 0.125, 0.1257], ["Si", 0.375, 0.375, 0.1257], ["Si", 0.125, 0.625, 0.1257], ["Si", 0.375, 0.875, 0.1257], ["Si", 0.625, 0.125, 0.1257], ["Si", 0.875, 0.375, 0.1257], ["Si", 0.625, 0.625, 0.1257], ["Si", 0.875, 0.875, 0.1257], ["Si", 0.0001, 0.9984, 0.0823], ["Si", 0.2498, 0.2479, 0.0818], ["Si", 0.0008, 0.4968, 0.0835], ["Si", 0.2507, 0.7481, 0.0845], ["Si", 0.4962, 0.0075, 0.085], ["Si", 0.746, 0.252, 0.0835], ["Si", 0.5013, 0.4978, 0.0825], ["Si", 0.7527, 0.7493, 0.0833], ["Si", 0.1218, 0.3697, 0.0393], ["Si", 0.3718, 0.121, 0.0385], ["Si", 0.1257, 0.868, 0.0414], ["Si", 0.3751, 0.6234, 0.0418], ["Si", 0.6213, 0.3718, 0.0382], ["Si", 0.8684, 0.1246, 0.0418], ["Si", 0.6265, 0.8854, 0.0461], ["Si", 0.8777, 0.6219, 0.0411], ["Si", 0.9703, 0.2646, 0.9987], ["Si", 0.2711, 0.9645, 0.9991], ["Si", 0.0244, 0.7226, 0.9992], ["Si", 0.2292, 0.5183, 0.001], ["Si", 0.5129, 0.227, 0.9958], ["Si", 0.7213, 0.0232, 0.9994], ["Si", 0.4868, 0.7779, 0.0077], ["Si", 0.7739, 0.4771, 0.0001], ["Al", 0.3785, 0.5357, 0.58], ["Al", 0.9129, 0.7226, 0.6029], ["O", 0.2464, 0.7954, 0.6185], ["Al", 0.5286, 0.6298, 0.8041], ["O", 0.8572, 0.4694, 0.6824], ["O", 0.7643, 0.4636, 0.5176], ["O", 0.0072, 0.1034, 0.5795], ["O", 0.2788, 0.8492, 0.7452], ["Al", 0.2252, 0.0948, 0.659], ["Al", 0.7268, 0.3089, 0.5194], ["Si", 0.2208, 0.1881, 0.7463], ["O", 0.5902, 0.7391, 0.9734], ["O", 0.4901, 0.1653, 0.5993], ["O", 0.1902, 0.0632, 0.8713], ["O", 0.04, 0.7185, 0.7945], ["O", 0.1928, 0.0264, 0.4982], ["O", 0.3976, 0.0969, 0.5308], ["O", 0.399, 0.4013, 0.4333], ["Al", 0.8575, 0.9874, 0.7926], ["Si", 0.7756, 0.548, 0.5565], ["Si", 0.7408, 0.4622, 0.809], ["O", 0.3605, 0.9987, 0.6616], ["Si", 0.4194, 0.2544, 0.6299], ["Si", 0.0342, 0.8165, 0.832], ["O", 0.7101, 0.3018, 0.6478], ["O", 0.7312, 0.2196, 0.4712], ["Si", 0.5228, 0.1591, 0.5492], ["Al", 0.2999, 0.5008, 0.8518], ["O", 0.1506, 0.6868, 0.5381], ["Si", 0.325, 0.3388, 0.9321], ["Al", 0.6884, 0.904, 0.6444], ["Al", 0.0259, 0.6554, 0.6951], ["O", 0.1644, 0.426, 0.6775], ["Si", 0.8581, 0.8555, 0.4715], ["Al", 0.4806, 0.7276, 0.8742], ["O", 0.1672, 0.4971, 0.8245], ["O", 0.5689, 0.2942, 0.5355], ["O", 0.8427, 0.2572, 0.5525], ["Al", 0.9465, 0.0285, 0.6196], ["O", 0.1392, 0.1462, 0.7041], ["O", 0.8001, 0.4589, 0.7622], ["Si", 0.8235, 0.2059, 0.8473], ["Al", 0.1791, 0.6488, 0.6334], ["O", 0.7254, 0.5423, 0.9573], ["O", 0.3995, 0.6216, 0.8382], ["Al", 0.4834, 0.512, 0.6542], ["Al", 0.2836, 0.9274, 0.8605], ["O", 0.2641, 0.2344, 0.6299], ["O", 0.7518, 0.7462, 0.911], ["O", 0.2346, 0.9884, 0.5759], ["O", 0.7643, 0.3319, 0.8301], ["O", 0.8805, 0.371, 0.4367], ["O", 0.5505, 0.8436, 0.6227], ["O", 0.4502, 0.2812, 0.9535], ["Al", 0.0147, 0.6566, 0.5096], ["O", 0.4347, 0.762, 0.687], ["O", 0.7921, 0.9802, 0.9552], ["O", 0.0068, 0.9601, 0.8129], ["Al", 0.1101, 0.5797, 0.7844], ["O", 0.2334, 0.5187, 0.6065], ["O", 0.3507, 0.9722, 0.8116], ["O", 0.9669, 0.7738, 0.9571], ["O", 0.7013, 0.842, 0.7009], ["O", 0.3718, 0.6025, 0.5331], ["O", 0.2895, 0.4591, 0.9599], ["Si", 0.8334, 0.8625, 0.7278], ["Al", 0.7649, 0.7093, 0.8563], ["O", 0.4856, 0.6989, 0.757], ["Si", 0.1319, 0.1538, 0.4813], ["O", 0.6407, 0.5407, 0.6534], ["O", 0.9936, 0.1828, 0.955], ["O", 0.0655, 0.2353, 0.5165], ["O", 0.5923, 0.5979, 0.4338], ["O", 0.8052, 0.5712, 0.8346], ["Al", 0.085, 0.1019, 0.8325], ["O", 0.6335, 0.0692, 0.5396], ["O", 0.89, 0.011, 0.7345], ["O", 0.7503, 0.752, 0.4648], ["O", 0.2172, 0.2408, 0.9304], ["O", 0.9749, 0.7993, 0.4937], ["O", 0.947, 0.2902, 0.7313], ["Si", 0.9023, 0.4302, 0.729], ["O", 0.3833, 0.8683, 0.9874], ["O", 0.9002, 0.6406, 0.5548], ["O", 0.1445, 0.1513, 0.7849], ["O", 0.5483, 0.6213, 0.9066], ["O", 0.8098, 0.4829, 0.6018], ["O", 0.7847, 0.0082, 0.6187], ["Al", 0.1336, 0.1035, 0.9249], ["O", 0.6517, 0.6241, 0.5649], ["O", 0.1281, 0.6201, 0.9858], ["O", 0.4536, 0.6305, 0.6172], ["O", 0.6106, 0.7362, 0.8367], ["Al", 0.5517, 0.8066, 0.7239], ["O", 0.0039, 0.8607, 0.5967], ["O", 0.7832, 0.1816, 0.8941], ["O", 0.3492, 0.3971, 0.8864], ["O", 0.9726, 0.2057, 0.8442], ["Si", 0.6533, 0.6583, 0.9384], ["O", 0.341, 0.0973, 0.7397], ["Si", 0.1469, 0.9045, 0.6029], ["O", 0.1895, 0.6813, 0.687], ["O", 0.0376, 0.1048, 0.447], ["O", 0.2041, 0.0002, 0.957], ["Al", 0.7434, 0.1461, 0.6484], ["O", 0.7755, 0.0973, 0.8159], ["O", 0.0127, 0.5374, 0.7362], ["Al", 0.8909, 0.8578, 0.9211], ["Al", 0.6164, 0.6902, 0.6109], ["Al", 0.3974, 0.8445, 0.642], ["Al", 0.1625, 0.3764, 0.6252], ["O", 0.7938, 0.8471, 0.7752], ["Al", 0.6836, 0.0615, 0.4884], ["Si", 0.2614, 0.4522, 0.715], ["O", 0.7669, 0.7612, 0.6242], ["O", 0.9343, 0.7809, 0.7058], ["Si", 0.2984, 0.9876, 0.5295], ["O", 0.499, 0.9555, 0.7381], ["O", 0.9066, 0.1358, 0.6624], ["Si", 0.7569, 0.4421, 0.6459], ["O", 0.8092, 0.9726, 0.4953], ["O", 0.5979, 0.4901, 0.8002], ["O", 0.2396, 0.2403, 0.4631], ["O", 0.8729, 0.3722, 0.9842], ["O", 0.2575, 0.7033, 0.4652], ["O", 0.016, 0.6471, 0.6383], ["Al", 0.3215, 0.7041, 0.7252], ["O", 0.4382, 0.3992, 0.6156], ["O", 0.1616, 0.8212, 0.8551], ["Si", 0.3605, 0.9581, 0.7639], ["O", 0.6269, 0.0515, 0.6717], ["O", 0.2663, 0.3279, 0.7423], ["O", 0.9075, 0.798, 0.8604], ["O", 0.1102, 0.9931, 0.6427], ["O", 0.5645, 0.031, 0.4557], ["O", 0.383, 0.8822, 0.4333], ["O", 0.049, 0.335, 0.5923], ["O", 0.9758, 0.9966, 0.9074], ["O", 0.8968, 0.901, 0.4257], ["Si", 0.9871, 0.2367, 0.5593], ["Al", 0.8724, 0.1032, 0.9285], ["Si", 0.2814, 0.7084, 0.5145], ["O", 0.6199, 0.1251, 0.983], ["Al", 0.4785, 0.0746, 0.6954], ["O", 0.4008, 0.8551, 0.8856], ["O", 0.0131, 0.5451, 0.4714], ["O", 0.391, 0.4999, 0.6962], ["Al", 0.9687, 0.1453, 0.7114], ["O", 0.4517, 0.2269, 0.6773], ["O", 0.245, 0.5674, 0.7493], ["O", 0.3406, 0.8453, 0.5252]]}, "definitions": "The barrier for holes is the channel's valence edge less the insulator's, and that for electrons is the insulator's conduction edge less the channel's. By our own rule, the glass's valence edge passes over one filled level for every 20 anions, which in oxides usually puts it 0.2 to 0.7 eV under the highest, and with nitrogen can put it further. Its conduction edge passes over up to as many empty levels that are spread over fewer than ten atoms.", "run_times": ["r²SCAN and HSE06 on the channel's crystal in our DFT code (8 atoms): 26 s on 16 vCPUs (Intel Xeon).", "melt, quench and vibrations of the glass with PET-MAD, 6 runs (116 atoms): 2,317 to 2,415 s each on 4 vCPUs (AMD EPYC).", "r²SCAN relaxation of the glass in our DFT code, 6 runs (116 atoms): 118 to 211 s each on 16 vCPUs (AMD EPYC, Intel Xeon).", "levels of the glass in our DFT code, once with HSE06 and twice with dielectric-dependent PBE0, 6 runs (116 atoms): 167 to 314 s each on 16 vCPUs (AMD EPYC, Intel Xeon).", "melt and quench of the insulator on the channel with PET-MAD, 10 runs (239 atoms): 591 to 939 s each on 16 vCPUs (Intel Xeon).", "r²SCAN relaxation of the stack in our DFT code, 10 runs (239 atoms): 81 to 166 s each on 16 vCPUs (AMD EPYC)."]}